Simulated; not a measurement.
{"material": "amorphous La₀.₅Si₀.₅O₁.₀₇N₀.₄₆ on GaN", "family": "amorphous insulators on GaN and silicon carbide", "design": {"channel": "GaN", "host": "La", "guest": "Si", "share": 0.5, "nitrogen": 0.3}, "what": "one cell of amorphous La₀.₅Si₀.₅O₁.₀₇N₀.₄₆", "formula": "La21N19O45Si21", "method": "Quenched from the melt with the learned potential PET-MAD, which also gave the vibrations, and relaxed with its cell in r²SCAN (our DFT code). The gap with vibrations is from one snapshot, so its difference from the gap at rest is noisy. A gap is at Γ. It passes over one filled level for every 20 anions, and up to as many empty ones that are spread over fewer than ten atoms. The optical permittivity is from r²SCAN in VASP.", "check_against_measurements": {"summary": "Barriers for holes were compared with 18 photoemission values from three groups, mostly of simple oxides on GaN. A change of insulator within one group's values was 0.63 eV off, against 1.03 eV for predicting no change, but among the metal oxides alone it was hardly better than predicting no change. Barriers for electrons failed the same check (1.6 eV off, no better than no change), and oxynitrides, the interface's own dipole and the other properties are unchecked.", "properties": {"barrier for holes": {"bar": "missed, with an error in a change of 0.63 eV, where 0.5 was allowed and predicting no change gives 1.03", "least_change_taken_as_resolved": "0.65 eV"}}, "failed": {"barrier for electrons": "an error in a change of 1.63 eV, against a bar of 0.50 and 1.60 for predicting no change"}}, "known_limit": "Against 12 measured cases on GaN and SiC, ten of this method's conduction edges were within about 0.8 eV, as often high as low. MgO's was about 3 eV too low, and that of an oxide of Al and Ti 1.5 eV too high. So a change in the barrier for electrons between insulators was no better than predicting none.", "caveats": ["By our own rule, a cell is partly crystallised if its cations' strongest Bragg peak is over half a perfect crystal's. Glassy ones have 0.15 to 0.4 of it, and some lie between.", "The hybrid's gaps of these glasses can miss those of real films by about 2 eV either way. Silica's is 9.9 eV against a measured 8.9 (Afanas'ev and Stesmans, 2000), and MgO's barriers on GaN are 2.3 eV for holes and 0.1 for electrons, against a measured 1.2 and 2.8 (Supardan and colleagues, 2019)."], "quench_ps": 13.8, "partly_crystallised": false, "density_g_cm3": 4.638, "optical_permittivity_zz": 3.741, "gap_ev": {"r2scan": 3.074, "hse06": 3.903, "dielectric_dependent_pbe0": 4.772, "dielectric_dependent_pbe0_with_vibrations": 4.514}, "cations": {"La": {"anions_around": 6.762, "median_bond_angstrom": 2.547}, "Si": {"anions_around": 4.0, "median_bond_angstrom": 1.677}}, "largest_force_left_ev_angstrom": 0.067, "structure_from_learned_potential": {"lattice_angstrom": [[11.697, 0.0, 0.0], [0.0, 11.697, 0.0], [0.0, 0.0, 11.697]], "sites_fractional": [["Si", 0.0507, 0.7636, 0.4522], ["Si", 0.2596, 0.8202, 0.5961], ["La", 0.9912, 0.681, 0.7299], ["Si", 0.255, 0.0719, 0.5681], ["N", 0.9036, 0.5014, 0.6215], ["Si", 0.4242, 0.4591, 0.6751], ["Si", 0.1989, 0.4201, 0.302], ["La", 0.0746, 0.7552, 0.9824], ["N", 0.2477, 0.113, 0.0864], ["O", 0.5172, 0.8767, 0.402], ["O", 0.3226, 0.2174, 0.9009], ["Si", 0.2613, 0.2454, 0.026], ["N", 0.5719, 0.3457, 0.2648], ["Si", 0.8892, 0.2339, 0.8246], ["N", 0.0241, 0.002, 0.0244], ["O", 0.0893, 0.4735, 0.3721], ["O", 0.1088, 0.3712, 0.6109], ["O", 0.2845, 0.9419, 0.5238], ["O", 0.9056, 0.3953, 0.1528], ["La", 0.832, 0.4674, 0.9756], ["O", 0.9407, 0.6165, 0.909], ["La", 0.7595, 0.8704, 0.8534], ["N", 0.4984, 0.1166, 0.3045], ["N", 0.11, 0.0215, 0.2515], ["O", 0.8814, 0.9935, 0.211], ["Si", 0.3476, 0.813, 0.1124], ["La", 0.4642, 0.2923, 0.4402], ["Si", 0.568, 0.208, 0.2146], ["O", 0.7871, 0.0133, 0.0049], ["La", 0.5841, 0.9574, 0.5895], ["La", 0.5148, 0.681, 0.4521], ["N", 0.4625, 0.9075, 0.1314], ["N", 0.4554, 0.3208, 0.6791], ["N", 0.4181, 0.7225, 0.0177], ["N", 0.7081, 0.6032, 0.532], ["O", 0.3172, 0.7495, 0.2374], ["La", 0.22, 0.536, 0.5329], ["O", 0.5149, 0.1147, 0.7986], ["O", 0.1738, 0.6823, 0.836], ["Si", 0.0299, 0.003, 0.8667], ["La", 0.343, 0.0041, 0.3074], ["O", 0.3237, 0.1176, 0.6828], ["N", 0.969, 0.1194, 0.7986], ["O", 0.4305, 0.499, 0.5367], ["La", 0.1618, 0.2343, 0.7803], ["La", 0.7726, 0.2834, 0.3676], ["O", 0.7888, 0.6104, 0.1153], ["La", 0.6338, 0.9587, 0.2569], ["O", 0.3261, 0.349, 0.0888], ["N", 0.1198, 0.7778, 0.5778], ["La", 0.3534, 0.0181, 0.9115], ["O", 0.649, 0.3862, 0.9666], ["O", 0.1662, 0.0301, 0.8477], ["O", 0.5778, 0.7597, 0.6286], ["O", 0.5493, 0.8824, 0.904], ["Si", 0.7721, 0.7431, 0.1432], ["Si", 0.8441, 0.5589, 0.5022], ["O", 0.2717, 0.5355, 0.2604], ["O", 0.9653, 0.3463, 0.7773], ["O", 0.7627, 0.2522, 0.7705], ["N", 0.933, 0.1121, 0.3984], ["Si", 0.9701, 0.3762, 0.6362], ["Si", 0.2094, 0.6617, 0.2494], ["Si", 0.9809, 0.0029, 0.3165], ["O", 0.3145, 0.85, 0.7198], ["Si", 0.457, 0.1807, 0.6918], ["La", 0.9436, 0.5568, 0.251], ["N", 0.2274, 0.8818, 0.0723], ["O", 0.5079, 0.1332, 0.5713], ["O", 0.8397, 0.4707, 0.394], ["O", 0.5231, 0.2127, 0.0805], ["O", 0.8698, 0.2576, 0.961], ["La", 0.6779, 0.4152, 0.6709], ["O", 0.5175, 0.5327, 0.7463], ["La", 0.0041, 0.2285, 0.1169], ["La", 0.9124, 0.0264, 0.6039], ["O", 0.3367, 0.7169, 0.5398], ["La", 0.6596, 0.1846, 0.9446], ["N", 0.9707, 0.879, 0.8226], ["La", 0.091, 0.2334, 0.4369], ["O", 0.6562, 0.3251, 0.5097], ["N", 0.9711, 0.8749, 0.3949], ["O", 0.1454, 0.6998, 0.3677], ["Si", 0.8417, 0.7955, 0.4059], ["O", 0.7429, 0.9918, 0.7036], ["O", 0.2855, 0.1455, 0.4554], ["Si", 0.1544, 0.0047, 0.1118], ["O", 0.7002, 0.1549, 0.2084], ["O", 0.2977, 0.5021, 0.7151], ["O", 0.1418, 0.3165, 0.2338], ["N", 0.9262, 0.6769, 0.4551], ["Si", 0.5274, 0.8232, 0.0271], ["O", 0.8748, 0.8185, 0.0731], ["N", 0.7595, 0.8432, 0.5152], ["La", 0.3659, 0.6812, 0.8131], ["O", 0.1314, 0.2856, 0.9795], ["O", 0.9183, 0.2704, 0.5634], ["La", 0.5003, 0.4228, 0.0947], ["O", 0.6566, 0.7921, 0.0784], ["O", 0.7862, 0.7205, 0.7218], ["N", 0.7696, 0.773, 0.2826], ["Si", 0.8921, 0.9618, 0.077], ["O", 0.122, 0.0951, 0.5959], ["O", 0.1121, 0.6494, 0.1549], ["Si", 0.7148, 0.7302, 0.6036], ["O", 0.2757, 0.3737, 0.407]]}, "structure_after_r2scan": {"lattice_angstrom": [[11.656, -0.1, -0.236], [-0.1, 11.577, 0.149], [-0.236, 0.149, 11.929]], "sites_fractional": [["Si", 0.057, 0.7655, 0.4549], ["Si", 0.2587, 0.8207, 0.6148], ["La", 0.9841, 0.6832, 0.7309], ["Si", 0.2615, 0.0734, 0.574], ["N", 0.8969, 0.5, 0.6177], ["Si", 0.4307, 0.4555, 0.6854], ["Si", 0.2041, 0.4264, 0.311], ["La", 0.0664, 0.7485, 0.9824], ["N", 0.2504, 0.1122, 0.0846], ["O", 0.5112, 0.8634, 0.3754], ["O", 0.3215, 0.2185, 0.8992], ["Si", 0.2641, 0.2451, 0.0201], ["N", 0.571, 0.3388, 0.2739], ["Si", 0.8842, 0.2341, 0.8287], ["N", 0.0196, 0.0005, 0.0179], ["O", 0.0924, 0.4715, 0.3771], ["O", 0.1034, 0.3738, 0.6122], ["O", 0.2914, 0.9409, 0.5399], ["O", 0.9049, 0.3844, 0.171], ["La", 0.8337, 0.4622, 0.9848], ["O", 0.933, 0.6095, 0.9057], ["La", 0.7421, 0.8917, 0.8249], ["N", 0.5078, 0.1052, 0.3183], ["N", 0.1158, 0.0178, 0.2395], ["O", 0.8862, 0.9963, 0.1997], ["Si", 0.3447, 0.8111, 0.1075], ["La", 0.4689, 0.2897, 0.4509], ["Si", 0.5636, 0.2025, 0.2224], ["O", 0.7767, 0.0098, 0.9988], ["La", 0.5992, 0.9793, 0.5271], ["La", 0.5023, 0.6795, 0.4638], ["N", 0.4633, 0.9066, 0.1078], ["N", 0.4745, 0.3193, 0.687], ["N", 0.4082, 0.7058, 0.03], ["N", 0.7073, 0.6172, 0.5247], ["O", 0.3135, 0.7638, 0.2383], ["La", 0.2197, 0.5345, 0.5442], ["O", 0.5176, 0.1133, 0.8187], ["O", 0.1661, 0.6729, 0.8426], ["Si", 0.0219, 0.0026, 0.8647], ["La", 0.3374, 0.0045, 0.3053], ["O", 0.3252, 0.1238, 0.6903], ["N", 0.9571, 0.118, 0.7966], ["O", 0.432, 0.4963, 0.5482], ["La", 0.1566, 0.2341, 0.7811], ["La", 0.7743, 0.2855, 0.3602], ["O", 0.7955, 0.6054, 0.1163], ["La", 0.6318, 0.9459, 0.2355], ["O", 0.3255, 0.3558, 0.0775], ["N", 0.1192, 0.7775, 0.5839], ["La", 0.3481, 0.0127, 0.9094], ["O", 0.6478, 0.3898, 0.986], ["O", 0.1583, 0.0323, 0.8464], ["O", 0.5878, 0.791, 0.6058], ["O", 0.5433, 0.8429, 0.8939], ["Si", 0.7742, 0.7386, 0.1391], ["Si", 0.8398, 0.5646, 0.4994], ["O", 0.2719, 0.5459, 0.2685], ["O", 0.9613, 0.3439, 0.7724], ["O", 0.7527, 0.2609, 0.786], ["N", 0.9454, 0.1174, 0.3811], ["Si", 0.9641, 0.3738, 0.6335], ["Si", 0.2079, 0.6721, 0.2582], ["Si", 0.9893, 0.0045, 0.3053], ["O", 0.3031, 0.8497, 0.7411], ["Si", 0.4643, 0.177, 0.7063], ["La", 0.9423, 0.5553, 0.2584], ["N", 0.2245, 0.8794, 0.061], ["O", 0.5059, 0.1267, 0.5891], ["O", 0.8307, 0.4755, 0.3951], ["O", 0.5109, 0.2092, 0.0922], ["O", 0.8767, 0.2551, 0.9642], ["La", 0.68, 0.4155, 0.6661], ["O", 0.5224, 0.5386, 0.7511], ["La", 0.0158, 0.2265, 0.1221], ["La", 0.9193, 0.0264, 0.5952], ["O", 0.3373, 0.7147, 0.5722], ["La", 0.6547, 0.1918, 0.9646], ["N", 0.9626, 0.8768, 0.8202], ["La", 0.0945, 0.2401, 0.4413], ["O", 0.6625, 0.3174, 0.5097], ["N", 0.9836, 0.8764, 0.3857], ["O", 0.1576, 0.7046, 0.3796], ["Si", 0.8518, 0.7991, 0.3942], ["O", 0.7427, 0.0054, 0.6706], ["O", 0.289, 0.1432, 0.4581], ["Si", 0.1546, 0.0016, 0.1023], ["O", 0.6945, 0.1505, 0.204], ["O", 0.3014, 0.4853, 0.7226], ["O", 0.154, 0.3208, 0.2402], ["N", 0.9308, 0.678, 0.4517], ["Si", 0.5223, 0.8042, 0.0219], ["O", 0.87, 0.8167, 0.0668], ["N", 0.7767, 0.8558, 0.4969], ["La", 0.36, 0.6719, 0.8248], ["O", 0.1312, 0.2831, 0.9765], ["O", 0.9164, 0.2653, 0.5597], ["La", 0.4992, 0.4284, 0.1026], ["O", 0.6484, 0.7755, 0.0845], ["O", 0.7863, 0.7388, 0.7081], ["N", 0.7783, 0.7736, 0.2733], ["Si", 0.8879, 0.9608, 0.0687], ["O", 0.1275, 0.0969, 0.5962], ["O", 0.1031, 0.6618, 0.1688], ["Si", 0.7208, 0.7489, 0.5863], ["O", 0.2821, 0.3801, 0.417]]}, "run_times": ["r²SCAN and HSE06 on the channel's crystal in our DFT code (4 atoms): 11 s on 16 vCPUs (Intel Xeon).", "melt, quench and vibrations of the glass with PET-MAD, 6 runs (106 atoms): 1,313 to 2,566 s each on 4 vCPUs (AMD EPYC, Intel Xeon).", "r²SCAN relaxation of the glass in our DFT code, 6 runs (106 atoms): 269 to 445 s each on 16 vCPUs (AMD EPYC, Intel Xeon).", "levels of the glass in our DFT code, once with HSE06 and twice with dielectric-dependent PBE0, 6 runs (106 atoms): 243 to 500 s each on 16 vCPUs (AMD EPYC, Intel Xeon).", "melt and quench of the insulator on the channel with PET-MAD, 10 runs (287 atoms): 1,179 to 2,441 s each on 16 vCPUs (AMD EPYC).", "r²SCAN relaxation of the stack in our DFT code, 10 runs (377 atoms): 474 to 2,913 s each on 16 vCPUs (AMD EPYC, Intel Xeon)."]}